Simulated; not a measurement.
{"formula": "RbNaOsF6", "space_group": "P312", "property": "band gap", "method": {"name": "HSE06, without phonons or spin–orbit coupling", "program": "dft", "known_error": "In our one test on a magnet of a 4d or 5d metal HSE06's gap was about 2 eV wider than the measured one, and in 44 magnetic insulators of 3d metals it missed by 0.7 eV on average."}, "notes": ["The least direct gap is taken within one spin.", "HSE06's band edges were sought on its k-mesh, at points where the ground state's bands lie at or near their edges, and where its own levels pointed to a narrower gap. So a place that symmetry doesn't fix is usually taken from those bands, and is only rough.", "Spin–orbit coupling, which is left out, may change this gap.", "Coordinates of k are in the reciprocal axes of the conventional cell.", "The remaining notes are on the crystal's structure and ground state.", "The magnetic orders were compared without spin–orbit coupling, which is strong on Os, and can change which is lowest.", "r²SCAN can choose the wrong magnetic order, or give one to a crystal that really has none."], "caution": "The crystal's structure or ground state is in some doubt; see the notes after the results.", "structure": {"cell": {"a": 5.748, "c": 5.827}, "sites": [["Rb", "1a", 0, 0, 0], ["Na", "1d", "1/3", "2/3", 0.5], ["Os", "1f", "2/3", "1/3", 0.5], ["F", "6l", 0.3893, 0.0439, 0.6849]], "relaxed_in": "r²SCAN", "starting_structure": "a calculated one from the Alexandria database"}, "values": {"band_gap_eV": 2.32, "gap_type": "indirect, but nearly direct", "valence_top_at": "L", "conduction_bottom_at": "near k = (0.27, 0.27, 0.29)", "least_direct_gap_eV": 2.34, "least_direct_gap_at": "near k = (0.4, 0.2, 0.47)", "band_gap_with_spin_orbit_eV": null}, "ground_state": {"method": "r²SCAN", "program": "dft", "energy_above_hull_meV_per_atom": 50, "band_gap_eV": 0.74, "band_gap_with_spin_orbit_eV": 0.69, "magnetic_order": "ferromagnetic", "kind_of_order_is_decided_in_this_method": false}, "notes_on_the_results": {"notes": ["Both edges belong to the minority spin.", "HSE06 with spin–orbit coupling isn't set up here for magnets. The change that the coupling makes in r²SCAN would leave a gap of 2.27 eV, but what it does to this partly filled shell there needn't hold in HSE06.", "The remaining notes are on the crystal's structure and ground state.", "The magnetic order is undecided, since the lowest states are too close to rank with confidence.", "A distortion to a lower symmetry strains the crystal by up to 1.4% and shifts atoms by up to 0.06 Å, which is averaged out in the structure that is given.", "By the formula's charges, its Os has four 5d electrons, and in an octahedron spin–orbit coupling usually leaves such an ion with no moment (J = 0). So the real crystal may well have no moments on Os, and no order of them. In our tests K₂OsBr₆ and Ba₂YIrO₆ kept their moments even with the coupling, though both are really non-magnetic (Warzanowski et al., doi:10.1103/PhysRevB.108.125120, 2023; and Hammerath et al., arXiv:1707.06027, 2017)."]}, "run_times": {"this_property": ["HSE06 single point with band energies (9 atoms, 45 k-points, bands at 6 k-points, spin-polarised): 65 s on 16 vCPUs (Intel Xeon)."]}}